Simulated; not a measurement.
{"formula": "GaVO2", "space_group": "R-3m", "property": "surface energy and work function", "of": {"face": "(0 1 -1 2)", "termination": "O, with GaV at 0.52 Å beneath it as cut"}, "method": {"name": "r²SCAN on a slab", "program": "dft", "known_error": "In our r²SCAN tests on four faces of Fe and Ni, work functions were 0.25 to 1.0 eV too low, and Fe's mean surface energy matched measurement; other magnets' are untested."}, "notes": ["The slab was started in the crystal's magnetic order, and no other was tried at the face.", "The surface stress is rough: in our test on one face of a metal, it went from 0.8 to 1.9 N/m with the mesh and the thickness.", "The moments are sizes, for each element's outermost atoms, however deep those lie. Each is within a sphere whose radius is about 0.4 of its atom's shortest bond, so a change in that bond at the face changes the value by that alone.", "The cut breaks 10.5 V–O (1.96 Å) bonds per nm², for the two new faces together.", "The slab's atoms weren't shaken in DFT, so any distortion that orders the orbitals at the face may have been missed. In our tests with a U on six faces whose ions have a choice of orbitals, shaking lowered two surface energies, by 12 and 23%.", "The slab is bare and stoichiometric. A learned potential (PET-OMat) chose its cut and starting positions, from which r²SCAN relaxed it. A reconstruction may have been missed, and no other thickness was tried.", "The remaining notes are on the crystal's structure and ground state.", "Without a U, r²SCAN can turn an insulating oxide or halide with moments into a metal.", "r²SCAN can give a metal moments that are too large, or that the real one lacks, and can choose the wrong order."], "caution": "Some of these results are doubtful; see the notes after them.", "values": {"surface_energy_J_per_m2": 1.08, "work_function_eV": 3.92, "tensile_surface_stress_averaged_over_directions_N_per_m": -0.9, "outer_atoms_move_out_from_slab_middle_A": {"O": {"least": 0.09, "greatest": 0.23}}, "moment_within_spheres_of_topmost_atoms_μB": {"V": 1.34}, "their_moment_within_spheres_in_the_crystal_μB": {"V": 1.34}}, "structure": {"cell": {"a": 2.861, "c": 19.016}, "sites": [["Ga", "3a", 0, 0, 0], ["V", "3b", 0, 0, 0.5], ["O", "6c", 0, 0, 0.1082]], "relaxed_in": "r²SCAN", "starting_structure": "a calculated one from the Alexandria database", "slab": {"atoms": 96, "thickness_A": 14.2, "surface_cell": {"a": 5.79, "b": 13.12, "gamma": 90.0}}}, "ground_state": {"method": "r²SCAN", "program": "dft", "energy_above_hull_meV_per_atom": 146, "magnetic_order": "antiferromagnetic"}, "notes_on_the_results": {"notes": ["Relaxing doubles the face's cell.", "In r²SCAN+U (U = 1 eV on V) the crystal is a metal. Here it's relaxed and cut without the U, which our slabs keep only for closed shells, or for magnets with a clear gap. The slab's d or f electrons may still have settled in other orbitals than the crystal's, which isn't checked directly.", "The remaining notes are on the crystal's structure and ground state.", "In its magnetic order, a distortion strains the crystal by up to 1.4% and shifts atoms by up to 0.07 Å, which is averaged out in the structure that is given."]}, "run_times": {"this_property": ["The learned potential PET-OMat, first guess at the structure, which DFT may not use (16 atoms): 9 s on 4 vCPUs (Intel Xeon).", "The learned potential PET-OMat, screening and relaxations of candidate slabs, 4 runs: from 97 s (at most 96 atoms, 1 face) to 5.7 min (at most 147 atoms, 2 faces) on 16 vCPUs, summing to 14 min.", "r²SCAN relaxation in a fixed cell (32 atoms, 56 k-points, spin-polarised, cell with vacuum, 7 steps): 2.6 min on 16 vCPUs (AMD EPYC).", "r²SCAN single point, 2 runs (spin-polarised): 65 s (16 atoms, 1,320 k-points) and 1.8 min (32 atoms, 120 k-points, cell with vacuum) on 16 vCPUs (AMD EPYC).", "r²SCAN single point (16 atoms, 1,280 k-points, spin-polarised): 8 s on one H100 GPU.", "r²SCAN relaxation in a fixed cell, 2 runs (96 atoms, 21 k-points, spin-polarised, cell with vacuum): 13 min (10 steps) and 16 min (22 steps) on 16 vCPUs.", "r²SCAN single point, 3 runs (spin-polarised): from 1.7 min (32 atoms, 700 k-points) to 8.4 min (96 atoms, 40 k-points, cell with vacuum) on 16 vCPUs (AMD EPYC), summing to 18 min.", "Together these used 18 vCPU-hours and 8 s of an H100.", "These runs were for 3 cuts of its faces together."]}}